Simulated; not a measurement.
{"film": "amorphous In–Ga–Zn oxide (In:Ga:Zn = 2:2:1)", "defect": "one N in place of an O", "series": "N atoms in place of O in amorphous In–Ga–Zn oxide (In:Ga:Zn = 2:2:1), from site to site", "method": "Plane-wave PAW DFT in our DFT code, at the one k-point (¼, ¼, ¼) and at the film's own fixed lattice. r²SCAN found the structures, with the middle of a smooth cutoff at 330 eV in the searches and then at 540 eV. HSE06, DD-PBE0 and HISS are single points at those structures, at 510 eV. DD-PBE0 has 1/ε∞ = 0.278 of exact exchange, by the film's calculated ε∞, and HISS is a double range-separated hybrid. An even number of electrons was relaxed without spin, and then tested for a lower magnetic state in r²SCAN, but not in the hybrids. \"HSE06, relaxed\" is no single point, but has each structure converged again in HSE06. At each charge DFT relaxed starting structures about the site. Where a first round of those gave a form of the wanted sort, with an even number of electrons, a learned potential proposed more. The lowest form of that sort was taken, which needn't be the lowest in the cell. Where hops were searched, it then settled, step by step, into any lower minimum that it reaches with its charge kept, either over less than 0.2 eV or, if that minimum is no hop away, by a way no higher than its lowest hop. The film wasn't annealed about it. At −1 it's the ion N³⁻ at the chosen O's site, or within 2.5 Å of it. At 0 that N has one hole, and at +1 it's bonded to a neighbouring O, wherever the two then lie. A lone N with two holes, or one that is bonded to several O, wasn't searched. A single hole counts as trapped if two atoms have at least 0.45 of its spin in r²SCAN, by Hirshfeld's moments. r²SCAN tends to spread a hole, and to distort the film too little about it. It may find none where a hybrid would, and the hybrids' single points may bind one too weakly. That, or a missed form, would make the correlation energy U too low. A formation energy has the Fermi level at the same method's conduction edge, counts N from ½N₂ and O from ½O₂ at rest, and has Kumagai and Oba's correction for a charge's images. A level (q/q′) is the Fermi level at which those charges' lowest forms tie. Unless they say otherwise, levels are counted from the same method's conduction edge in the perfect cell, with its atoms at rest, so a positive one is in the band. The valence edge is that cell's highest filled level, and a level under it means that the holes would rather be in the band. Two charges' forms may lie at different places, and what is calculated from both then includes the energy of that move. The edges are from a 2×2×2 mesh through Γ. Electrons that spread over more than a quarter of the atoms are the band's, and give no value. Atoms' charges and spins, lengths and harmonic wavenumbers are r²SCAN's, the last with all but the defect's own atoms held. A free energy adds the ideal gases, those atoms' modes and an O₂'s spin states, less the chosen O's three modes for each O of the film that those atoms include or replace, and no other change in the film's vibrations or edges. To see whether the glass itself had relaxed, each of r²SCAN's forms was undone and relaxed, which can miss a gain. A form one hop away wasn't, and may include one. It's the end of a hop that was recorded, and others may end lower. In, Ga and Zn count as bonded to O, F or N within 2.65, 2.35 and 2.5 Å, and to Cl within 0.35 more. Two anions are bonded within 2.1 Å, or 2.3 with Cl. A metal's count of O leaves out an added O₂. Its bond to O is broken or made if it passes that length by 0.15 Å on both sides. Coordinates are in Å from the middle of the defect's anions, or from the O that has most of a lone hole, as are a form's distances to the chosen site and to other forms. The film's change leaves out any atom that is added or taken out, with its bonds.", "film's_making": "The film is modelled by 8 cubic, periodic and stoichiometric cells of 168 atoms, with no surface and no hydrogen of their own. A learned potential cooled each from a melt, at 10 K/ps from 1,900 to 700 K, at no pressure. r²SCAN relaxed the cells to zero pressure, though a cube keeps a shear stress of about 1 GPa, and aged them: it put a vacancy (neutral, and +2) or a proton at each O, or a hydride beside each metal atom, relaxed, undid that and relaxed again, and kept any form that was over 0.04 eV lower with no O–O or metal–metal bond. A wider search can still find lower ones. A sputtered or ALD film isn't made so, and its structure may differ.", "known_errors": "At 30 sites of ten such defects in three compositions, r²SCAN's search was repeated with up to twice the starts and other random shakes. Of their 55 forms, 51 kept their energy within 0.05 eV. The other four differed by 0.3 to 0.5 eV (20 to 35% of r²SCAN's mean gap), two each way, so a search can miss a lower form. In cells four times as large, relaxed again in r²SCAN at the lower cutoff and with no new search, 55 formation energies moved by 0.13 eV, and 39 levels by 0.12 (root mean squares; both about 9% of that gap). Those of charged added O, of two holes and of two trapped electrons moved by up to 0.5. At the same structures, 16 r²SCAN levels differed in VASP by 0.04 eV, and 47 formation energies by 0.08 (root mean squares; 3 and 6% of that gap). From each method's conduction edge, 27 two-electron levels of added O, and of N, F or Cl in an O's place, lay on average 0.60 eV higher in r²SCAN than in the RPA with G₀W₀'s edge, and 0.42 higher in HSE06 (20 and 14% of G₀W₀'s gap). DD-PBE0's and HISS's differed from the RPA's by 2 and 4% of it (root mean squares).", "lab_check": "No energy or level of this defect in an amorphous film was compared with a measurement, so those and their trends with composition are unchecked. In crystals, the enthalpies of making Zn₃N₂, GaN and InN from their metals' oxides and N₂, with O₂ given off, were compared with measured ones, at 298 K and with r²SCAN's harmonic modes. HSE06's were 8% too low (0.39 eV for each N; a root mean square), which misses our bar of 0.2 eV, DD-PBE0's 8%, r²SCAN's 6% and HISS's 3%. HSE06's changes between metals were off by 22% of the measured changes, within our bar of 50%. In crystalline ZnO, the (0/−1) level's depth under the conduction edge was compared with a measured optical threshold. HSE06's was 45% too shallow (0.95 eV), which misses our bar of 0.3 eV, r²SCAN's 72%, DD-PBE0's 30% and HISS's 27%, though a threshold can overstate a level's depth. There HSE06 puts most of the neutral form's hole on N, as is observed. The level's change between oxides is unchecked. HSE06's gap of amorphous InGaZnO₄ is 21% under measured ones, and DD-PBE0's and HISS's are 8 to 9% over.", "cell": {"atoms": "In28 Ga28 Zn14 O98", "side_Å": 12.85, "film's_density_g/cm³": 5.88}, "site": "cell 7, site 144 (In4), an O that was chosen at random, apart from its cell's others", "that_O_in_the_perfect_film": {"its_metals_(and_how_many_O_each_has)": "In at 2.10 Å (5 O), In at 2.11 Å (6 O), In at 2.16 Å (6 O), In at 2.65 Å (5 O)", "Bader_charge_e": -1.29, "electron's_potential_energy_over_the_mean_at_O_eV": 0.04, "atoms_within_3.5_Å_of_it_xyz": "O 0.00 0.00 0.00; In -0.82 0.85 1.73; In 1.62 -1.25 0.51; In -0.83 -0.87 -1.80; In 1.49 2.18 -0.12; O 1.45 -1.68 -1.70; O 2.78 0.49 -0.41; O 1.13 2.04 1.83; O 0.03 -2.47 1.75; O -1.63 -2.47 -0.68; O -2.35 -0.69 1.80; Ga -1.73 -2.32 1.14; O 0.22 2.71 -1.54; O -2.15 1.09 -2.16; O -1.86 2.42 1.11; O 2.09 -0.81 2.59"}, "cell's_gap_eV": {"r²SCAN": 1.27, "HSE06": 2.4, "DD-PBE0": 3.38, "HISS": 3.34, "HSE06, relaxed": 2.41}, "calculated_static_permittivity_in_the_correction": 12.5, "charges": [{"charge": "+1", "starting_structures": "42", "it_is": "N bonded to an O", "bonds": ["O–N at 1.527 Å"], "its_anions": [{"atom": "O", "its_metals_(and_how_many_O_each_has)": "In at 2.03 Å (4 O), In at 2.39 Å (6 O)", "Bader_charge_e": -0.83}, {"atom": "N", "its_metals_(and_how_many_O_each_has)": "In at 2.15 Å (4 O), In at 2.19 Å (5 O), In at 2.30 Å (5 O)", "Bader_charge_e": -0.88}], "from_the_chosen_site_Å": 1.02, "film's_change": {"furthest_move": "O by 1.37 Å", "move_over_0.5_Å": "2 O, 2 Ga and 2 Zn", "bonds_broken": "1 Ga–O and 2 Zn–O", "bonds_made": "2 Ga–O and 1 Zn–O"}, "atoms_within_3.5_Å_xyz": "O 0.08 0.66 -0.38; N -0.08 -0.66 0.38; In 1.75 1.51 0.41; In -0.72 -1.85 -1.35; In -0.74 0.06 2.30; In -1.90 1.99 -0.38; O -2.18 0.31 -1.72; In 1.69 -1.97 1.05; O 1.25 1.23 2.33; O 2.90 -0.31 0.10; O -1.83 1.64 1.77; O 1.55 -2.52 -1.17; O -0.17 -1.09 -3.13; Zn 2.79 -1.10 -1.76", "its_own_atoms'_wavenumbers_cm⁻¹": [720, 622, 584, 432, 267, 241], "highest_filled_Kohn–Sham_level,_where_it's_over_the_valence_edge_and_lies_at_the_defect,_from_the_conduction_edge_eV": {"DD-PBE0": -3.21, "HISS": -3.13, "HSE06, relaxed": -2.24}, "formation_energy_eV": {"r²SCAN": 5.49, "HSE06": 5.63, "DD-PBE0": 6.09, "HISS": 6.33, "HSE06, relaxed": 5.66}, "of_which_the_images'_correction_in_r²SCAN_eV": 0.07, "to_add_for_a_free_energy_eV": {"against": "1 bar of N₂ and 0.2 bar of O₂"}}, {"charge": "0", "starting_structures": "7, of which 1 shared their charge with a band, or had no bond to hold it", "its_anions": [{"atom": "N", "its_metals_(and_how_many_O_each_has)": "In at 2.10 Å (3 O), In at 2.15 Å (5 O), In at 2.19 Å (5 O)", "Bader_charge_e": -1.13, "spin": 0.78}], "atoms_with_at_least_0.1_of_the_hole's_spin": [{"atom": "N", "its_metals_(and_how_many_O_each_has)": "In at 2.10 Å (3 O), In at 2.15 Å (5 O), In at 2.19 Å (5 O)", "Bader_charge_e": -1.13, "spin": 0.78, "is_the_defect's_own_atom": true}], "from_the_chosen_site_Å": 0.21, "film's_change": {"furthest_move": "O by 1.06 Å", "move_over_0.5_Å": "1 O", "bonds_broken": "1 In–O", "bonds_made": "1 In–O"}, "atoms_within_3.5_Å_xyz": "N 0.00 0.00 0.00; In -1.00 0.80 1.67; In 1.80 -1.06 0.49; In -0.67 -0.87 -1.89; O 1.60 -1.56 -1.75; O 0.10 -2.28 1.76; O 2.81 0.73 -0.43; O -1.51 -2.44 -0.70; In 1.62 2.55 0.03; Ga -1.66 -2.29 1.12; O 0.35 2.72 -1.46; O -2.41 -0.72 1.84; O -1.69 2.58 1.10; O -2.08 1.34 -2.25; O 0.15 0.90 3.33; O 2.23 -0.58 2.57", "formation_energy_eV": {"r²SCAN": 4.65, "HSE06": 4.7, "DD-PBE0": 4.71, "HISS": 4.81, "HSE06, relaxed": 4.7}}, {"charge": "−1", "starting_structures": "22", "it_is": "a nitride ion", "its_anions": [{"atom": "N", "its_metals_(and_how_many_O_each_has)": "In at 2.07 Å (3 O), In at 2.12 Å (5 O), In at 2.15 Å (4 O), In at 2.26 Å (4 O)", "Bader_charge_e": -1.54}], "from_the_chosen_site_Å": 0.19, "film's_change": {"furthest_move": "O by 1.01 Å", "move_over_0.5_Å": "1 O", "bonds_broken": "1 In–O", "bonds_made": "1 In–O"}, "atoms_within_3.5_Å_xyz": "N 0.00 0.00 0.00; In -1.20 0.50 1.60; In 1.53 -1.38 0.49; In -0.84 -0.90 -1.76; In 1.29 1.86 -0.09; O 2.73 0.27 -0.50; O 1.34 -1.86 -1.79; O 0.14 2.68 -1.52; O -0.14 -2.60 1.75; O -1.95 2.29 1.09; O -1.75 -2.58 -0.76; O -2.28 1.00 -2.22; Ga -1.88 -2.55 1.06; O -2.64 -1.00 1.79; O -0.10 0.57 3.32; O 2.02 -0.92 2.59; O 1.94 2.26 1.81", "its_own_atoms'_wavenumbers_cm⁻¹": [665, 538, 454], "highest_filled_Kohn–Sham_level,_where_it's_over_the_valence_edge_and_lies_at_the_defect,_from_the_conduction_edge_eV": {"HSE06": -2.09, "DD-PBE0": -3.03, "HISS": -2.92, "HSE06, relaxed": -2.15}, "formation_energy_eV": {"r²SCAN": 3.68, "HSE06": 3.42, "DD-PBE0": 3.04, "HISS": 3.22, "HSE06, relaxed": 3.39}, "of_which_the_images'_correction_in_r²SCAN_eV": 0.1, "to_add_for_a_free_energy_eV": {"against": "1 bar of N₂ and 0.2 bar of O₂", "100 °C": -0.04}}], "between_the_charges'_forms_in_r²SCAN_Å": {"+1 and 0": 1.2, "+1 and −1": 1.0, "0 and −1": 0.4}, "levels_from_the_conduction_edge_eV": {"(+1/−1)": {"r²SCAN": -0.9, "HSE06": -1.1, "DD-PBE0": -1.52, "HISS": -1.55, "HSE06, relaxed": -1.14}, "(+1/0)": {"r²SCAN": -0.84, "HSE06": -0.93, "DD-PBE0": -1.37, "HISS": -1.52, "HSE06, relaxed": -0.97}, "(0/−1)": {"r²SCAN": -0.97, "HSE06": -1.28, "DD-PBE0": -1.67, "HISS": -1.59, "HSE06, relaxed": -1.31}}, "those_levels_over_the_valence_edge_eV": {"(+1/−1)": {"r²SCAN": 0.37, "HSE06": 1.29, "DD-PBE0": 1.85, "HISS": 1.79, "HSE06, relaxed": 1.28}, "(+1/0)": {"r²SCAN": 0.43, "HSE06": 1.47, "DD-PBE0": 2.0, "HISS": 1.82, "HSE06, relaxed": 1.45}, "(0/−1)": {"r²SCAN": 0.3, "HSE06": 1.12, "DD-PBE0": 1.7, "HISS": 1.76, "HSE06, relaxed": 1.1}}, "correlation_energy_U,_the_second_electron's_level_less_the_first's_eV": {"r²SCAN": -0.13, "HSE06": -0.35, "DD-PBE0": -0.3, "HISS": -0.07, "HSE06, relaxed": -0.34}, "stablest_of_these_charges_at_the_conduction_edge,_before_any_hop": {"r²SCAN": "−1", "HSE06": "−1", "DD-PBE0": "−1", "HISS": "−1", "HSE06, relaxed": "−1"}, "those_methods_agree_on_it": true, "note_on_the_runs": "A run of rough relaxations has up to four, with the time of all and the steps of the longest.", "run_times": ["rough r²SCAN relaxations of a search, in our DFT code, 34 runs (168 atoms): 77 to 2,878 s each on 4 vCPUs (AMD EPYC, Intel Xeon).", "relaxations with a learned potential, and not DFT, 2 runs (168 atoms): 6 to 7 s each on one shared H100.", "r²SCAN relaxation and single point, in our DFT code, 6 runs (168 atoms): 223 to 1,962 s each on 8 vCPUs (AMD EPYC, Intel Xeon).", "single points in HSE06, DD-PBE0, HISS, with the search for lower states, in our DFT code, 3 runs (168 atoms): 51 to 119 s each on one H100.", "HSE06 relaxation and single point, in our DFT code, 3 runs (168 atoms): 27 to 50 s each on one H100.", "r²SCAN force constants by finite differences, in our DFT code, 3 runs (168 atoms): 208 to 742 s each on 8 vCPUs (AMD EPYC, Intel Xeon).", "the molecule N₂ in each method, with its modes, in our DFT code (2 atoms): 272 s on 8 vCPUs (Intel Xeon).", "the molecule O₂ in each method, in our DFT code (2 atoms): 53 s on one H100.", "rough r²SCAN relaxations of a search, in our DFT code (168 atoms): 57 s on 8 vCPUs (AMD EPYC).", "r²SCAN relaxation and single point, in our DFT code (168 atoms): 15 s on one H200.", "single points in HSE06, DD-PBE0, HISS, with the search for lower states, in our DFT code (168 atoms): 37 s on one H200.", "HSE06 relaxation and single point, in our DFT code (168 atoms): 31 s on one H200.", "single points in r²SCAN, HSE06, DD-PBE0, HISS, with the search for lower states, in our DFT code (168 atoms): 126 s on one H200.", "single points in HSE06, with the search for lower states, in our DFT code (168 atoms): 37 s on one H200."]}